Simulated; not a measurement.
{"formula": "Ga7AlAs8", "space_group": "F-43m", "property": "a dopant's or impurity's charge states, levels and formation energy", "of": {"defect": "interstitial Ti"}, "series": ["Guests between the atoms in Ga7AlAs8 (F-43m)", "Ti between the atoms in different crystals"], "results": {"r²SCAN": {"method": {"name": "r²SCAN supercell at one k-point, searched from several starting structures in PBEsol, corrected for its size, and set against HSE06's band edges, with the energies of the states that are stable or nearly so from a larger supercell of 128 atoms at four k-points", "program": "VASP 6.6.1 for the supercells and the alignment of the band edges, and our DFT code for the host's permittivities, gap in HSE06 and competing phases, with our own scripts for the search, the relaxations and the size correction", "known_error": "As it's run here, against 10 measured levels of interstitials (all in Si or Ge), this method was 0.08 eV off on average, or 7% of the gap (18% at worst), where guessing mid-gap is 27% off. Any that it didn't find in the gap (2) count as at its edge. That passed our mark. The tests of the method as it's run here weren't blind: the calculation, and our rules for which values count, were refined after results on those cases had been seen, though nothing was fitted to them. Formation energies were checked only for 8 interstitial 3d metals in Si, and were 0.43 eV (16%) from measured ones on average, and mostly too low.", "formation_energies": "They are VASP's, all lowered by 0.06 eV, which is our DFT code's difference from it on single points at a charge of +1, each with its own elements. That is because VASP's PAW files here are lighter."}, "values": {"host_band_gap_in_HSE06_eV": 1.48, "stable_charges": [2, 1, 0], "further_charges_may_be_stable": true, "transition_levels": [{"charges": "+2/+1", "above_valence_band_eV": 0.49, "below_conduction_band_eV": 1.0}, {"charges": "+1/0", "above_valence_band_eV": null, "below_conduction_band_eV": null}], "formation_energy_with_fermi_level_at_valence_band_top_eV": {"+4": 1.62, "+3": 1.61, "+2": 1.51, "+1": 2.0, "0": null}, "formation_energy_with_fermi_level_in_mid_gap_eV": 2.74, "growth_for_these_energies": {"favours_the_defect": "most", "chemical_potentials_from_elements_at_0_K_eV": {"Ti": -1.32}, "in_equilibrium_with": ["solid TiGa₃ from the Materials Project", "solid GaAs from the Materials Project", "solid TiAs from the Materials Project"]}, "unpaired_electrons": {"+2": 2, "+1": 3}, "capture_of_a_carrier": {"check_of_the_relaxation_energy": {"method": "r²SCAN in VASP, on its own structures, corrected for each cell's size", "in_the_first_supercell_at_one_k_point_eV": 0.11, "in_128_atoms_with_four_k_points_eV": 0.12}, "charge_before": 2, "captures": "electron", "zero_phonon_line_eV": 1.0, "relaxation_energy_eV": 0.11, "mean_phonon_energy_meV": 25, "huang_rhys_factor": 4.3, "classical_barrier_to_nonradiative_capture_eV": 1.81, "emission_peak_if_radiative_eV": 0.89, "emission_width_at_300_K_eV": 0.18}}, "bader_charges": {"method": "Bader's partition of r²SCAN's density in our DFT code, on VASP's structures and spins, in units of e. They are usually much smaller than formal charges.", "by_the_cell's_charge": {"+2": {"guest": 1.27, "nearest_neighbours": [{"element": "Ga", "count": 4, "mean_charge": 0.64, "in_the_perfect_crystal": 0.77}, {"element": "As", "count": 6, "mean_charge": -0.98, "in_the_perfect_crystal": -0.94}]}, "+1": {"guest": 1.11, "nearest_neighbours": [{"element": "Ga", "count": 4, "mean_charge": 0.63, "in_the_perfect_crystal": 0.77}, {"element": "As", "count": 6, "mean_charge": -1.0, "in_the_perfect_crystal": -0.94}]}}}, "second_code": {"method": "Our DFT code repeated the stable states in r²SCAN as single points on VASP's structures and spins, with its own PAW files and its own energies of the elements. It then searched each for a lower electronic state, with the spin free and the atoms held. The structures, the band edges, any change in a larger supercell and any hydrogen-like estimate are taken from the first calculation, so those aren't checked.", "levels_above_valence_band": {"(+2/+1)": {"VASP_eV": 0.49, "dft_eV": 0.5, "difference_as_percent_of_the_gap": 0.7}}, "formation_energy_from_the_elements_in_mid_gap": {"VASP_eV": 1.47, "dft_eV": 1.42, "difference_as_percent": -3.7}, "search_by_charge": {"+2": "It found no state more than 0.05 eV lower.", "+1": "It found no state more than 0.05 eV lower."}}}, "HSE06": {"method": {"name": "HSE06 supercell at one k-point, with the atoms relaxed from where r²SCAN left them after a search in PBEsol, and corrected for its size, with r²SCAN's changes of energy in a larger supercell of 128 atoms at four k-points", "program": "Our DFT code, after the semilocal runs in VASP 6.6.1, with our own scripts for the search, the relaxations and the size correction", "known_error": "As it's run here, against 9 measured levels of interstitials (all in Si or Ge), this method was 0.13 eV off on average, or 12% of the gap (28% at worst), where guessing mid-gap is 26% off. Any that it didn't find in the gap (2) count as at its edge. That missed our pass mark, since it lacked over a fifth of the levels. It gave no value for 1 more. The tests of the method as it's run here weren't blind: the calculation, and our rules for which values count, were refined after results on those cases had been seen, though nothing was fitted to them."}, "values": {"host_band_gap_eV": 1.48, "stable_charges": [2, 1, 0], "further_charges_may_be_stable": true, "transition_levels": [{"charges": "+2/+1", "above_valence_band_eV": 0.61, "below_conduction_band_eV": 0.88}, {"charges": "+1/0", "above_valence_band_eV": null, "below_conduction_band_eV": null}]}}, "DD-RSH-CAM": {"method": {"name": "DD-RSH-CAM supercell at one k-point, with the atoms relaxed from where r²SCAN left them after a search in PBEsol, and corrected for its size, with r²SCAN's changes of energy in a larger supercell of 128 atoms at four k-points", "program": "Our DFT code, after the semilocal runs in VASP 6.6.1, with our own scripts for the search, the relaxations and the size correction", "known_error": "As it's run here, against 9 measured levels of interstitials (all in Si or Ge), this method was 0.23 eV off on average, or 20% of the gap (54% at worst), and mostly too high, where guessing mid-gap is 26% off. Any that it didn't find in the gap (2) count as at its edge. That missed our pass mark, since it lacked over a fifth of the levels. It gave no value for 1 more. The tests of the method as it's run here weren't blind: the calculation, and our rules for which values count, were refined after results on those cases had been seen, though nothing was fitted to them."}, "values": {"host_band_gap_eV": 1.71, "stable_charges": [2, 1, 0], "further_charges_may_be_stable": true, "transition_levels": [{"charges": "+2/+1", "above_valence_band_eV": 0.77, "below_conduction_band_eV": 0.94}, {"charges": "+1/0", "above_valence_band_eV": null, "below_conduction_band_eV": null}]}}}, "formation_energy_from_the_elements_in_mid_gap": {"about": "The guest comes from its element at 0 K, and any atom that it replaces returns to its own, so no compound limits their chemical potentials. The Fermi level is in the middle of HSE06's gap, and each method has its own lowest charge there. The elements have r²SCAN's structures and magnetic orders in each method, but for weak moments and moves worth under 0.05 eV, and any change that r²SCAN found in a larger supercell is added in each. Unless it's noted otherwise, the r²SCAN and rev-vdW-DF2 values are VASP's, shifted by our DFT code's difference from it on single points in r²SCAN. The HSE06 value comes from the same code and supercells as its levels, with no dispersion forces. The rev-vdW-DF2 value comes from single points in VASP on r²SCAN's structures and spins, at each charge within 0.5 eV of the lowest in r²SCAN. HSE06's and rev-vdW-DF2's formation energies haven't been checked against measurements.", "r²SCAN": {"program": "VASP, shifted towards our DFT code", "charge": 1, "energy_eV": 1.42}, "HSE06": {"no_value": "It isn't settled in this method."}, "rev-vdW-DF2": {"program": "VASP, shifted towards our DFT code", "charge": 1, "energy_eV": 1.68}, "agreement": {"on_the_sign": "they agree", "spread_eV": 0.26, "spread_as_percent_of_the_mean_size": 17}}, "explaining_quantities": {"about": "These are for the first supercell, and the charges that came out stable, except those whose energy is only an estimate. Each functional relaxes from the last one's structure, and stops once it's predicted to gain under 8 meV more (16 in r²SCAN, after its first step), so distances may be a few hundredths of an Å off its own minimum, or still the last one's. One k-point can split bonds that should be equal, by as much as 6% for a soft centre in a narrow gap, and so a splitting of that size doesn't show a real distortion. A guest's move off its site may be false too. Orbitals are Kohn–Sham ones at the supercell's one k-point, which misses the band edges, and count from that functional's own valence-band top with no correction for the cell's charge, so they aren't transition levels. The nearest atoms needn't all be bonded.", "host_band_edges_on_r²SCAN's_structure_with_the_mean_potentials_aligned": {"r²SCAN": {"valence_band_top_eV": 0.0, "conduction_band_bottom_eV": 1.06}, "HSE06": {"valence_band_top_eV": -0.17, "conduction_band_bottom_eV": 1.31}}, "host_static_permittivity_in_r²SCAN_principal_values": [13.1, 13.1, 13.1], "r²SCAN": {"moments_and_shares": "within VASP's atomic spheres", "by_charge": {"+2": {"nearest_atoms_Å": {"Ga": [2.64, 2.64, 2.65, 2.68], "As": [2.78, 2.79, 2.83, 2.88, 2.89, 2.89]}, "largest_move_of_a_host_atom_Å": 0.26, "the_cell's_moment_μB": 2, "moment_on_the_guest_μB": 1.41, "highest_filled_orbital": {"eV": 0.11, "percent_on_the_guest": 63}, "lowest_empty_orbital": {"eV": 0.75, "percent_on_the_guest": 72}}, "+1": {"nearest_atoms_Å": {"Ga": [2.6, 2.62, 2.62, 2.63], "As": [2.85, 2.85, 2.86, 2.86, 2.87, 2.87]}, "largest_move_of_a_host_atom_Å": 0.17, "the_cell's_moment_μB": 3, "moment_on_the_guest_μB": 1.77, "highest_filled_orbital": {"eV": 0.6, "percent_on_the_guest": 69}, "lowest_empty_orbital": {"eV": 1.48, "percent_on_the_guest": 4}}}}, "HSE06": {"moments_and_shares": "Hirshfeld's and Voronoi's, in our DFT code", "by_charge": {"+2": {"nearest_atoms_Å": {"Ga": [2.66, 2.66, 2.67, 2.7], "As": [2.77, 2.78, 2.81, 2.86, 2.86, 2.86]}, "largest_move_of_a_host_atom_Å": 0.28, "the_cell's_moment_μB": 2, "moment_on_the_guest_μB": 1.49, "highest_filled_orbital": {"eV": -0.15, "percent_on_the_guest": 29}, "lowest_empty_orbital": {"eV": 1.48, "percent_on_the_guest": 47}}, "+1": {"nearest_atoms_Å": {"Ga": [2.62, 2.63, 2.63, 2.64], "As": [2.83, 2.83, 2.84, 2.85, 2.85, 2.85]}, "largest_move_of_a_host_atom_Å": 0.18, "the_cell's_moment_μB": 3, "moment_on_the_guest_μB": 1.89, "highest_filled_orbital": {"eV": 0.49, "percent_on_the_guest": 51}, "lowest_empty_orbital": {"eV": 1.9, "percent_on_the_guest": 2}}}}, "DD-RSH-CAM": {"moments_and_shares": "Hirshfeld's and Voronoi's, in our DFT code", "by_charge": {"+2": {"nearest_atoms_Å": {"Ga": [2.68, 2.68, 2.69, 2.71], "As": [2.77, 2.78, 2.8, 2.85, 2.85, 2.86]}, "largest_move_of_a_host_atom_Å": 0.29, "the_cell's_moment_μB": 2, "moment_on_the_guest_μB": 1.54, "highest_filled_orbital": {"eV": -0.25, "percent_on_the_guest": 11}, "lowest_empty_orbital": {"eV": 1.74, "percent_on_the_guest": 37}}, "+1": {"nearest_atoms_Å": {"Ga": [2.63, 2.64, 2.64, 2.65], "As": [2.83, 2.83, 2.84, 2.84, 2.85, 2.85]}, "largest_move_of_a_host_atom_Å": 0.19, "the_cell's_moment_μB": 3, "moment_on_the_guest_μB": 1.92, "highest_filled_orbital": {"eV": 0.39, "percent_on_the_guest": 51}, "lowest_empty_orbital": {"eV": 2.02, "percent_on_the_guest": 2}}}}}, "structure": {"host": {"relaxed_in": "r²SCAN", "relaxed_by": "our DFT code", "cell": {"a": 11.34}, "sites": [["Ga", "4a", 0, 0, 0], ["Ga", "24g", 0.0002, 0.25, 0.25], ["Al", "4b", 0.5, 0.5, 0.5], ["As", "16e", 0.3751, 0.3751, 0.3751], ["As", "16e", 0.875, 0.875, 0.875]], "starting_structure": "an ordered model of a disordered alloy, made by putting other elements into a structure from the Materials Project or the Crystallography Open Database and relaxing it with the learned potential PET-OMat"}, "defect_in_r²SCAN": {"supercell_vectors_Å": [[0.0, 11.34, 0.0], [-11.34, 0.0, 0.0], [0.0, 0.0, 11.34]], "the_16_nearest_atoms_from_the_guest_by_charge_Å": {"+2": [["Ga", 1.57, -1.46, 1.54], ["Ga", -1.45, 1.57, 1.55], ["Ga", 1.55, 1.55, -1.5], ["Ga", -1.52, -1.53, -1.59], ["As", -2.78, 0.01, -0.02], ["As", 0.02, -2.79, -0.02], ["As", 0.01, 0.01, -2.83], ["As", 0.02, 0.02, 2.88], ["As", 0.03, 2.89, 0.01], ["As", 2.89, 0.03, 0.01], ["Ga", -4.21, -1.4, 1.43], ["Ga", -1.4, -4.22, 1.43], ["Ga", -4.22, 1.46, -1.44], ["Ga", 1.46, -4.22, -1.44], ["Ga", -1.41, 1.47, -4.25], ["Ga", 1.47, -1.41, -4.25]], "+1": [["Ga", 1.5, 1.5, -1.52], ["Ga", -1.52, 1.51, 1.51], ["Ga", 1.51, -1.52, 1.51], ["Ga", -1.52, -1.52, -1.52], ["As", -0.01, 2.85, 0.0], ["As", 2.85, -0.01, 0.0], ["As", -0.02, -0.02, 2.86], ["As", -0.01, -0.01, -2.86], ["As", -2.87, -0.01, 0.0], ["As", -0.01, -2.87, 0.0], ["Ga", 1.42, 4.24, 1.43], ["Ga", 4.24, 1.42, 1.43], ["Ga", 1.41, 1.41, 4.25], ["Al", 4.24, -1.45, -1.42], ["Al", -1.45, 4.24, -1.42], ["Ga", 1.42, -1.45, -4.26]]}}}, "notes": {"on all the methods": ["Charges from +4 to 0 were calculated, in a supercell of 64 atoms whose images lie 11.3 Å apart. There, at one mean-value k-point, away from Γ, VASP relaxed 147 defect structures with PBEsol, and then, with r²SCAN, the best at each charge that the defect held. A relaxation stops, often at its first step in the second functional, once it is predicted to gain under 4 meV more in the first or 8 meV in the second (16 after its first step), and that gain is counted. One that runs out of steps may have up to 50 meV left. The size correction (after Kumagai and Oba) uses a static permittivity of 13.1. Of the structures in PBEsol, 96 began from random places, at charges of +4, +3, +2 and +1. An earlier best structure at each such charge was also relaxed further in PBEsol, towards a tolerance of 0.2 meV. Where PBEsol left other forms near the best there, the lowest few were relaxed in r²SCAN too. Last, five in PBEsol began from the best structure of a nearby charge. That stage found no clearly lower state that is counted. Since the first supercell's size can decide between close structures, two more of them, at charges of +2 and +1, were relaxed in r²SCAN in a larger one too. No clearly lower state came of that.", "Only its likeliest places and some random ones were calculated, so a lower one may have been missed.", "A guest that takes a host atom's site, and leaves that atom between the others, can count as this defect too, but the search often misses such forms. The values aren't compared with those of the two as separate defects, which may cost less.", "Only the nearest neighbours are listed, so longer bonds may be left out.", "Every value leaves out spin–orbit coupling, which in r²SCAN narrows the host's gap by 0.10 eV (10%).", "The host was relaxed with its symmetry kept. On a coarser k-mesh that both codes took, VASP's gap with the supercell's PAW files differs from our DFT code's in HSE06 by −0.015 eV (−1.0%), and in DD-RSH-CAM by −0.066 eV (−3.8%). The conduction-band bottom is set by our DFT code's gap, so depths below it from VASP's cells would change by as much against VASP's own.", "DD-RSH-CAM's share of exact exchange comes from the electronic permittivity in r²SCAN, and wasn't made self-consistent. Fitted to the screening in the random-phase approximation on r²SCAN's bands, its inverse range is 1.20 Å⁻¹.", "The search can still miss a lower structure. In 91 settled defects of a random sample, twelve further random starting structures at each charge that they held lowered the least energy at some Fermi level by over 0.1 eV in 11, in r²SCAN's first supercell. The median of those falls was 0.4 eV (17% of the gap), and the largest 1.9 eV. Counting unstable charges too, 27 of 424 states fell by over 0.1 eV. This record's search had one more round than was tested there, and how often that still misses a structure wasn't measured.", "To scale any error here, 0.1 eV is 6.7% of this crystal's gap in HSE06. The tests and other runs of ours that the methods' notes cite mostly used earlier builds of the programs."], "on r²SCAN": ["Aligned by the mean electrostatic potential, HSE06's valence-band top lies 0.17 eV below r²SCAN's, and its conduction-band bottom 0.25 eV above r²SCAN's, whose gap is 1.06 eV with the supercell's settings. Unless it is said below, a deep level stays put while those edges move, so its depth changes by that edge's shift.", "With r²SCAN, VASP also relaxed the states that are stable or nearly so in a larger supercell, of 128 atoms whose images lie 16.0 Å apart, and corrected them likewise. That changed their energies by +0.05 eV at +4, +0.20 eV at +3, +0.05 eV at +2 and +0.02 eV at +1. In that cell they and the perfect crystal were last relaxed with four k-points in place of one, which by itself changed their energies by up to 0.09 eV. The results include those changes, while the structures and the relaxation that follows a capture are the first cell's. Any other charge takes the change of the nearest one that was repeated. Counting from the valence-band top, the first cell alone gave (+3/+2) at 0.05 eV; (+2/+1) at 0.51 eV; (+1/0) not settled.", "The level (+1/0) isn't given: a further electron may well be held like the one before it, but this method can't show how deeply. It isn't known whether the defect can turn negative.", "At a charge of +2, with two unpaired electrons and 88% of the atoms' spin on one Ti, it has 4 Ga at 2.64 to 2.68 Å and 6 As at 2.78 to 2.89 Å. At a charge of +1, with three unpaired electrons and 81% of the atoms' spin on one Ti, it has 4 Ga at 2.62 Å and 6 As at 2.86 Å.", "At a charge of +4 it or the atoms near it can rearrange, but the best such structure that was found misses being stable by 0.11 eV where it comes nearest: it has 4 As at 2.47 Å and 6 Ga at 2.96 to 3.00 Å.", "These energies put the crystal 2 meV per atom above its competing phases of other formulas, which is within the functional's error, so it is taken as level with them, which narrows the chemical potentials' range or fixes them. From its element at 0 K, whatever else that would form, it costs 1.32 eV less.", "At a charge of +2 the defect can capture an electron from the conduction-band bottom, which frees 1.00 eV. The atoms then move, by 1.8 amu^½ Å in mass-weighted distance, and give 0.11 eV to phonons, so the emission peaks at 0.89 eV. Of that relaxation, 0.02 eV is the correction for the cell's size, mostly for the ions' polarisation beyond it. The motion and its forces are only those within the cell. By the forces that set off that motion, the phonons' mean energy is 25 meV, and so the Huang–Rhys factor is 4.3. That makes the band 0.12 eV wide at half its height in the cold, and 0.18 eV at 300 K. The two states' parabolas cross 1.8 eV up, which is the classical barrier to capture without light. Any error in HSE06's gap passes into these energies. Stiff modes rule the phonons' mean energy, so the Huang–Rhys factor is a lower bound. This isn't the light of a transition within Ti's own d or f shells, which wasn't calculated. In our tests of an earlier version of this method in GaN, emission peaks were 0.15 to 0.9 eV too low, or 4 to 26% of its gap.", "Where Ti has a partly filled d or f shell, its levels are less sure, since r²SCAN misplaces such a shell.", "These further numbers aren't settled. A state at a charge of 0 isn't counted, since some of the charge is in a band. If it is counted, then by r²SCAN's own states, at +4, +3, +2, +1 and 0, (+1/0) lies 0.28 eV inside the conduction band. A carrier in a wide orbital is counted from its band edge there, and moves with it from r²SCAN to HSE06. The energy of so spread an electron depends on the cell. At its one k-point, the perfect crystal's lowest empty level lies 0.50 eV above the conduction-band bottom.", "These numbers aren't settled, and are only for information. With the Fermi level at the valence-band top, the formation energy came out at 3.47 eV or less at a charge of 0. A bound isn't a run's energy, but that of the next charge with a weakly bound carrier added.", "The size correction reaches 2.3 eV in the first supercell, so the energy at a charge of +4 is less sure.", "The chemical potentials rest on energies at 0 K in r²SCAN, by our DFT code, of the elements, the host and any competing phases, each relaxed within its symmetry and searched for lower magnetic states in small cells. Those phases were picked from lists of known and predicted crystals by earlier calculations and learned potentials' estimates, so one may have been missed. Unmeasured cells that seem to be only the host with a little of the guest weren't counted."], "on HSE06": ["Our DFT code then relaxed the perfect cell and five of the defect's structures in HSE06, on the same lattice. The perfect cell's atoms hardly moved. The valence-band top and the gap of 1.48 eV are HSE06's by our DFT code for the crystal's own cell, whose atoms were relaxed likewise, but on a k-mesh and with its symmetry kept. That hardly changed the gap.", "At each structure's end our DFT code searched for a lower electronic state, with the net spin free. The atoms were held in that search, so it can miss a state that is lower only once they have moved. For the states that count it found none more than 0.03 eV lower.", "With r²SCAN, VASP also relaxed the states that are stable or nearly so in a larger supercell, of 128 atoms whose images lie 16.0 Å apart, and corrected them likewise. That changed their energies by +0.05 eV at +4, +0.20 eV at +3, +0.05 eV at +2 and +0.02 eV at +1. In that cell they and the perfect crystal were last relaxed with four k-points in place of one, which by itself changed their energies by up to 0.09 eV. HSE06 wasn't run in that cell, and its energies at those charges are given the same changes. Any other charge takes the change of the nearest one that was repeated.", "As the Fermi level rises through the gap, the defect's charge goes from +2 to +1, then 0. (+2/+1) lies 0.61 eV above the valence-band top and 0.88 eV below the conduction-band bottom. (+1/0) isn't settled: at a charge of 0, a further electron may well be held like the one before it, but this method can't show by how much. It isn't known whether the defect can turn negative.", "Counting from the valence-band top, the study from r²SCAN's energies, in the same gap, has (+2/+1) at 0.49 eV; (+1/0) not settled.", "At a charge of +2, with two unpaired electrons and 74% of the atoms' spin on one Ti, it has 4 Ga at 2.66 to 2.70 Å and 6 As at 2.77 to 2.86 Å. At a charge of +1, with three unpaired electrons and 63% of the atoms' spin on one Ti, it has 4 Ga at 2.63 Å and 6 As at 2.84 Å.", "At a charge of +4 it can rearrange, but the best such structure that was found misses being stable by 0.39 eV where it comes nearest: it has 4 As at 2.46 Å and 2 Ga at 2.99 Å.", "In HSE06 some of the charge is in a band at a charge of 0, so that state is left out.", "The defect's own relaxation in HSE06 gained 0.02 eV at +4, 0.00 eV at +3, 0.01 eV at +2 and 0.01 eV at +1.", "At a charge of +2 the defect can capture an electron from the conduction-band bottom, which frees 0.88 eV. The atoms then move, by 1.6 amu^½ Å in mass-weighted distance, and give 0.13 eV to phonons, so the emission peaks at 0.75 eV. Of that relaxation, 0.02 eV is the correction for the cell's size, mostly for the ions' polarisation beyond it. The motion and its forces are only those within the cell. By the forces that set off that motion, the phonons' mean energy is 25 meV, and so the Huang–Rhys factor is 5.1. That makes the band 0.13 eV wide at half its height in the cold, and 0.20 eV at 300 K. The two states' parabolas cross 1.1 eV up, which is the classical barrier to capture without light. Any error in HSE06's gap passes into these energies. Stiff modes rule the phonons' mean energy, so the Huang–Rhys factor is a lower bound. This isn't the light of a transition within Ti's own d or f shells, which wasn't calculated. This hybrid's light, as it's calculated here, wasn't checked against measurement.", "Where Ti has a partly filled d or f shell, its levels are less sure, since its starting structures and spins come from semilocal functionals, and a hybrid too can misplace such a shell.", "These further numbers aren't settled. A state at a charge of 0 isn't counted, since some of the charge is in a band. If it is counted, then by HSE06's own states, at +4, +3, +2, +1 and 0, (+1/0) lies 0.20 eV inside the conduction band. The energy of so spread an electron depends on the cell. At its one k-point, the perfect crystal's lowest empty level lies 0.50 eV above the conduction-band bottom, and the electron gains up to 0.09 eV by exchange with itself."], "on DD-RSH-CAM": ["Our DFT code then relaxed the perfect cell and five of the defect's structures in DD-RSH-CAM, on the same lattice. The perfect cell's atoms moved by up to 0.01 Å, which gained 0.00 eV, and the defect's structures were given the same moves beforehand. The valence-band top and the gap of 1.71 eV are DD-RSH-CAM's by our DFT code for the crystal's own cell, whose atoms were relaxed likewise, but on a k-mesh and with its symmetry kept. That hardly changed the gap. DD-RSH-CAM's share of exact exchange falls from 100% at short range to 9% at long range, which is the inverse of the crystal's electronic permittivity, and is half way between at 0.4 Å.", "At each structure's end our DFT code searched for a lower electronic state, with the net spin free. The atoms were held in that search, so it can miss a state that is lower only once they have moved. For the states that count it found none more than 0.03 eV lower.", "With r²SCAN, VASP also relaxed the states that are stable or nearly so in a larger supercell, of 128 atoms whose images lie 16.0 Å apart, and corrected them likewise. That changed their energies by +0.05 eV at +4, +0.20 eV at +3, +0.05 eV at +2 and +0.02 eV at +1. In that cell they and the perfect crystal were last relaxed with four k-points in place of one, which by itself changed their energies by up to 0.09 eV. DD-RSH-CAM wasn't run in that cell, and its energies at those charges are given the same changes. Any other charge takes the change of the nearest one that was repeated.", "As the Fermi level rises through the gap, the defect's charge goes from +2 to +1, then 0. (+2/+1) lies 0.77 eV above the valence-band top and 0.94 eV below the conduction-band bottom. (+1/0) isn't settled: at a charge of 0, a further electron may well be held like the one before it, but this method can't show by how much. It isn't known whether the defect can turn negative.", "Counting from the valence-band top, the study from r²SCAN's energies, in HSE06's gap of 1.5 eV, has (+2/+1) at 0.49 eV; (+1/0) not settled. That puts (+2/+1) 1.00 eV below HSE06's conduction-band bottom.", "At a charge of +2, with two unpaired electrons and 77% of the atoms' spin on one Ti, it has 4 Ga at 2.68 to 2.71 Å and 6 As at 2.77 to 2.86 Å. At a charge of +1, with three unpaired electrons and 64% of the atoms' spin on one Ti, it has 4 Ga at 2.64 Å and 6 As at 2.84 Å.", "At a charge of +4 it can rearrange, but the best such structure that was found misses being stable by 0.63 eV where it comes nearest: it has 4 As at 2.45 Å.", "In DD-RSH-CAM some of the charge is in a band at a charge of 0, so that state is left out.", "The defect's own relaxation in DD-RSH-CAM gained 0.01 eV at +4, 0.01 eV at +3, 0.03 eV at +2 and 0.02 eV at +1.", "At a charge of +2 the defect can capture an electron from the conduction-band bottom, which frees 0.94 eV. The atoms then move, by 1.6 amu^½ Å in mass-weighted distance, and give 0.14 eV to phonons, so the emission peaks at 0.80 eV. Of that relaxation, 0.02 eV is the correction for the cell's size, mostly for the ions' polarisation beyond it. The motion and its forces are only those within the cell. By the forces that set off that motion, the phonons' mean energy is 25 meV, and so the Huang–Rhys factor is 5.6. That makes the band 0.14 eV wide at half its height in the cold, and 0.21 eV at 300 K. The two states' parabolas cross 1.1 eV up, which is the classical barrier to capture without light. Any error in DD-RSH-CAM's gap passes into these energies. Stiff modes rule the phonons' mean energy, so the Huang–Rhys factor is a lower bound. This isn't the light of a transition within Ti's own d or f shells, which wasn't calculated. This hybrid's light, as it's calculated here, wasn't checked against measurement.", "Where Ti has a partly filled d or f shell, its levels are less sure, since its starting structures and spins come from semilocal functionals, and a hybrid too can misplace such a shell.", "These further numbers aren't settled. A state at a charge of 0 isn't counted, since some of the charge is in a band. If it is counted, then by DD-RSH-CAM's own states, at +4, +3, +2, +1 and 0, (+1/0) lies 0.03 eV inside the conduction band. The energy of so spread an electron depends on the cell. At its one k-point, the perfect crystal's lowest empty level lies 0.39 eV above the conduction-band bottom, and the electron gains up to 0.15 eV by exchange with itself."]}, "run_times": ["HSE06 single point, with a search for lower states, in our DFT code, 2 runs (64 to 65 atoms): 681 to 957 s each on 8 vCPUs (Intel Xeon).", "HSE06 relaxation, with a search for lower states, in our DFT code, 6 runs (64 to 65 atoms): 155 to 1,556 s each on 8 vCPUs (Intel Xeon).", "HSE06 band edges of the host in our DFT code, 2 runs (16 atoms): 21 to 26 s each on 16 vCPUs (AMD EPYC).", "HSE06 relaxation of the host's own cell in our DFT code (16 atoms): 37 s on 16 vCPUs (Intel Xeon).", "DD-RSH-CAM single point, with a search for lower states, in our DFT code, 2 runs (64 to 65 atoms): 971 to 1,491 s each on 8 vCPUs (Intel Xeon).", "DD-RSH-CAM relaxation, with a search for lower states, in our DFT code, 6 runs (64 to 65 atoms): 645 to 4,040 s each on 8 vCPUs (Intel Xeon).", "DD-RSH-CAM band edges of the host in our DFT code, 2 runs (16 atoms): 25 to 32 s each on 16 vCPUs (AMD EPYC).", "DD-RSH-CAM relaxation of the host's own cell in our DFT code (16 atoms): 61 s on 8 vCPUs (AMD EPYC).", "HSE06 single point of a reference in our DFT code (2 atoms): 21 s on 8 vCPUs (AMD EPYC).", "r²SCAN single point, with a search for lower states, in our DFT code, 3 runs (64 to 65 atoms): 52 to 414 s each on 8 vCPUs (AMD EPYC, Intel Xeon).", "r²SCAN single point of a reference in our DFT code (2 atoms): 8 s on 8 vCPUs (AMD EPYC)."]}